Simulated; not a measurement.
{"material": "amorphous Hf₀.₆Sm₀.₄O₁.₈ on GaN", "family": "amorphous insulators on GaN and silicon carbide", "design": {"channel": "GaN", "host": "Hf", "guest": "Sm", "share": 0.4, "nitrogen": 0}, "what": "one periodic stack of amorphous Hf₀.₆Sm₀.₄O₁.₈ and GaN(0001), with two interfaces", "formula": "Ga120Hf21Sm14H18N120O72", "method": "Quenched from the melt with the learned potential PET-MAD, and partly relaxed in r²SCAN (our DFT code) with the channel's inner planes held. The barriers use this stack's line-up, HSE06 edges for the channel, and dielectric-dependent PBE0 edges for the vibrating glass. The channel is two mirrored halves, whose backs are capped with hydrogen and face each other across a gap.", "check_against_measurements": {"summary": "Barriers for holes were compared with 18 photoemission values from three groups, mostly of simple oxides on GaN. A change of insulator within one group's values was 0.63 eV off, against 1.03 eV for predicting no change, but among the metal oxides alone it was hardly better than predicting no change. Barriers for electrons failed the same check (1.6 eV off, no better than no change), and oxynitrides, the interface's own dipole and the other properties are unchecked.", "properties": {"barrier for holes": {"bar": "missed, with an error in a change of 0.63 eV, where 0.5 was allowed and predicting no change gives 1.03", "least_change_taken_as_resolved": "0.65 eV"}}, "failed": {"barrier for electrons": "an error in a change of 1.63 eV, against a bar of 0.50 and 1.60 for predicting no change"}}, "caveats": ["The learned potential treated Sm as Y. DFT has Sm with its 4f shell in the core, so the edges leave out any 4f levels.", "The hybrid's gaps of these glasses can miss those of real films by about 2 eV either way. Silica's is 9.9 eV against a measured 8.9 (Afanas'ev and Stesmans, 2000), and MgO's barriers on GaN are 2.3 eV for holes and 0.1 for electrons, against a measured 1.2 and 2.8 (Supardan and colleagues, 2019)."], "caution": "Some of these results are doubtful; see the notes after them.", "against_photoemission": "This very pair wasn't compared. In the check's HfO₂ on GaN, the barrier for holes is 0.31 eV above the median of 2 series of measurements (whose values span 1.3 eV). This design may miss by another amount.", "quench_ps": 13.8, "barriers_ev": {"electrons": 1.898, "holes": 0.914}, "r2scan_gap_at_one_k_point_ev": 2.302, "largest_force_left_ev_angstrom": 0.091, "structure_from_learned_potential": {"lattice_angstrom": [[9.567, 5.524, 0.0], [-9.567, 5.524, 0.0], [0.0, 0.0, 44.325]], "sites_fractional": [["Ga", 0.996, 0.4989, 0.6322], ["Ga", 0.1642, 0.8368, 0.6312], ["Ga", 0.0048, 0.0012, 0.6337], ["Ga", 0.1709, 0.335, 0.6338], ["Ga", 0.3255, 0.6669, 0.6327], ["Ga", 0.3338, 0.1696, 0.6335], ["Ga", 0.4985, 0.5033, 0.6332], ["Ga", 0.6657, 0.8308, 0.6331], ["Ga", 0.4941, 0.9986, 0.6342], ["Ga", 0.6656, 0.3285, 0.6317], ["Ga", 0.8278, 0.663, 0.6327], ["Ga", 0.8302, 0.1606, 0.6344], ["N", 0.1622, 0.6677, 0.6182], ["N", 0.3309, 0.0027, 0.6181], ["N", 0.1669, 0.1679, 0.6184], ["N", 0.331, 0.5032, 0.6183], ["N", 0.4973, 0.8317, 0.6196], ["N", 0.5001, 0.3355, 0.6192], ["N", 0.6637, 0.666, 0.6178], ["N", 0.8345, 0.9973, 0.6197], ["N", 0.6659, 0.1612, 0.6184], ["N", 0.8311, 0.4977, 0.6177], ["N", 0.9949, 0.8314, 0.6185], ["N", 0.9983, 0.3304, 0.6203], ["Ga", 0.1663, 0.6668, 0.5741], ["Ga", 0.3336, 0.0009, 0.5743], ["Ga", 0.1668, 0.1668, 0.5745], ["Ga", 0.333, 0.5004, 0.5744], ["Ga", 0.4998, 0.8333, 0.575], ["Ga", 0.4999, 0.3337, 0.5747], ["Ga", 0.6662, 0.6665, 0.5742], ["Ga", 0.8337, 0.9997, 0.575], ["Ga", 0.6668, 0.1656, 0.5746], ["Ga", 0.8331, 0.4999, 0.5741], ["Ga", 0.9989, 0.8331, 0.5744], ["Ga", 0.9997, 0.3325, 0.5752], ["N", 0.0, 0.5, 0.56], ["N", 0.1667, 0.8333, 0.56], ["N", 0.0, 0.0, 0.56], ["N", 0.1667, 0.3333, 0.56], ["N", 0.3333, 0.6667, 0.56], ["N", 0.3333, 0.1667, 0.56], ["N", 0.5, 0.5, 0.56], ["N", 0.6667, 0.8333, 0.56], ["N", 0.5, 0.0, 0.56], ["N", 0.6667, 0.3333, 0.56], ["N", 0.8333, 0.6667, 0.56], ["N", 0.8333, 0.1667, 0.56], ["Ga", 0.0, 0.5, 0.5158], ["Ga", 0.1667, 0.8333, 0.5158], ["Ga", 0.0, 0.0, 0.5158], ["Ga", 0.1667, 0.3333, 0.5158], ["Ga", 0.3333, 0.6667, 0.5158], ["Ga", 0.3333, 0.1667, 0.5158], ["Ga", 0.5, 0.5, 0.5158], ["Ga", 0.6667, 0.8333, 0.5158], ["Ga", 0.5, 0.0, 0.5158], ["Ga", 0.6667, 0.3333, 0.5158], ["Ga", 0.8333, 0.6667, 0.5158], ["Ga", 0.8333, 0.1667, 0.5158], ["N", 0.1667, 0.6667, 0.5014], ["N", 0.3333, 1.0, 0.5014], ["N", 0.1667, 0.1667, 0.5014], ["N", 0.3333, 0.5, 0.5014], ["N", 0.5, 0.8333, 0.5014], ["N", 0.5, 0.3333, 0.5014], ["N", 0.6667, 0.6667, 0.5014], ["N", 0.8333, 1.0, 0.5014], ["N", 0.6667, 0.1667, 0.5014], ["N", 0.8333, 0.5, 0.5014], ["N", 0.0, 0.8333, 0.5014], ["N", 1.0, 0.3333, 0.5014], ["Ga", 0.1667, 0.6667, 0.4572], ["Ga", 0.3333, 1.0, 0.4572], ["Ga", 0.1667, 0.1667, 0.4572], ["Ga", 0.3333, 0.5, 0.4572], ["Ga", 0.5, 0.8333, 0.4572], ["Ga", 0.5, 0.3333, 0.4572], ["Ga", 0.6667, 0.6667, 0.4572], ["Ga", 0.8333, 1.0, 0.4572], ["Ga", 0.6667, 0.1667, 0.4572], ["Ga", 0.8333, 0.5, 0.4572], ["Ga", 0.0, 0.8333, 0.4572], ["Ga", 1.0, 0.3333, 0.4572], ["N", 0.0, 0.5, 0.4428], ["N", 0.1667, 0.8333, 0.4428], ["N", 0.0, 0.0, 0.4428], ["N", 0.1667, 0.3333, 0.4428], ["N", 0.3333, 0.6667, 0.4428], ["N", 0.3333, 0.1667, 0.4428], ["N", 0.5, 0.5, 0.4428], ["N", 0.6667, 0.8333, 0.4428], ["N", 0.5, 0.0, 0.4428], ["N", 0.6667, 0.3333, 0.4428], ["N", 0.8333, 0.6667, 0.4428], ["N", 0.8333, 0.1667, 0.4428], ["Ga", 0.0, 0.5, 0.3986], ["Ga", 0.1667, 0.8333, 0.3986], ["Ga", 0.0, 0.0, 0.3986], ["Ga", 0.1667, 0.3333, 0.3986], ["Ga", 0.3333, 0.6667, 0.3986], ["Ga", 0.3333, 0.1667, 0.3986], ["Ga", 0.5, 0.5, 0.3986], ["Ga", 0.6667, 0.8333, 0.3986], ["Ga", 0.5, 0.0, 0.3986], ["Ga", 0.6667, 0.3333, 0.3986], ["Ga", 0.8333, 0.6667, 0.3986], ["Ga", 0.8333, 0.1667, 0.3986], ["N", 0.1667, 0.6667, 0.3842], ["N", 0.3333, 1.0, 0.3842], ["N", 0.1667, 0.1667, 0.3842], ["N", 0.3333, 0.5, 0.3842], ["N", 0.5, 0.8333, 0.3842], ["N", 0.5, 0.3333, 0.3842], ["N", 0.6667, 0.6667, 0.3842], ["N", 0.8333, 1.0, 0.3842], ["N", 0.6667, 0.1667, 0.3842], ["N", 0.8333, 0.5, 0.3842], ["N", 0.0, 0.8333, 0.3842], ["N", 1.0, 0.3333, 0.3842], ["H", 0.3333, 1.0, 0.3612], ["H", 0.1667, 0.1667, 0.3612], ["H", 0.3333, 0.5, 0.3612], ["H", 0.5, 0.8333, 0.3612], ["H", 0.6667, 0.6667, 0.3612], ["H", 0.6667, 0.1667, 0.3612], ["H", 0.8333, 0.5, 0.3612], ["H", 0.0, 0.8333, 0.3612], ["H", 1.0, 0.3333, 0.3612], ["Ga", 0.9986, 0.5062, 0.0007], ["Ga", 0.1679, 0.8374, 0.0001], ["Ga", 0.0024, 0.0027, 0.9997], ["Ga", 0.1636, 0.3328, 0.997], ["Ga", 0.3327, 0.6662, 0.0004], ["Ga", 0.3346, 0.1644, 0.002], ["Ga", 0.4982, 0.4974, 0.9997], ["Ga", 0.6567, 0.8242, 0.9988], ["Ga", 0.5005, 0.0031, 0.9993], ["Ga", 0.6709, 0.3385, 0.9994], ["Ga", 0.8321, 0.669, 0.9987], ["Ga", 0.8313, 0.1662, 0.007], ["N", 0.1673, 0.669, 0.0145], ["N", 0.3348, 0.9996, 0.0161], ["N", 0.1663, 0.1703, 0.0139], ["N", 0.3295, 0.4968, 0.0136], ["N", 0.4984, 0.8334, 0.0143], ["N", 0.5024, 0.3335, 0.0144], ["N", 0.6636, 0.6637, 0.0147], ["N", 0.829, 0.9961, 0.0129], ["N", 0.6676, 0.171, 0.0148], ["N", 0.8333, 0.5043, 0.0148], ["N", 0.9995, 0.8357, 0.0144], ["N", 0.9987, 0.3355, 0.0141], ["Ga", 0.1674, 0.6678, 0.0585], ["Ga", 0.3334, 0.9995, 0.0591], ["Ga", 0.1667, 0.1676, 0.0582], ["Ga", 0.333, 0.4994, 0.058], ["Ga", 0.4999, 0.8333, 0.0583], ["Ga", 0.5006, 0.3338, 0.0584], ["Ga", 0.6665, 0.6659, 0.0583], ["Ga", 0.8326, 0.9973, 0.0588], ["Ga", 0.6649, 0.1672, 0.0593], ["Ga", 0.8331, 0.5009, 0.0585], ["Ga", 0.0, 0.8331, 0.0582], ["Ga", 0.002, 0.3354, 0.059], ["N", 0.0, 0.5, 0.073], ["N", 0.1667, 0.8333, 0.073], ["N", 0.0, 0.0, 0.073], ["N", 0.1667, 0.3333, 0.073], ["N", 0.3333, 0.6667, 0.073], ["N", 0.3333, 0.1667, 0.073], ["N", 0.5, 0.5, 0.073], ["N", 0.6667, 0.8333, 0.073], ["N", 0.5, 0.0, 0.073], ["N", 0.6667, 0.3333, 0.073], ["N", 0.8333, 0.6667, 0.073], ["N", 0.8333, 0.1667, 0.073], ["Ga", 0.0, 0.5, 0.1172], ["Ga", 0.1667, 0.8333, 0.1172], ["Ga", 0.0, 0.0, 0.1172], ["Ga", 0.1667, 0.3333, 0.1172], ["Ga", 0.3333, 0.6667, 0.1172], ["Ga", 0.3333, 0.1667, 0.1172], ["Ga", 0.5, 0.5, 0.1172], ["Ga", 0.6667, 0.8333, 0.1172], ["Ga", 0.5, 0.0, 0.1172], ["Ga", 0.6667, 0.3333, 0.1172], ["Ga", 0.8333, 0.6667, 0.1172], ["Ga", 0.8333, 0.1667, 0.1172], ["N", 0.1667, 0.6667, 0.1316], ["N", 0.3333, 1.0, 0.1316], ["N", 0.1667, 0.1667, 0.1316], ["N", 0.3333, 0.5, 0.1316], ["N", 0.5, 0.8333, 0.1316], ["N", 0.5, 0.3333, 0.1316], ["N", 0.6667, 0.6667, 0.1316], ["N", 0.8333, 1.0, 0.1316], ["N", 0.6667, 0.1667, 0.1316], ["N", 0.8333, 0.5, 0.1316], ["N", 0.0, 0.8333, 0.1316], ["N", 1.0, 0.3333, 0.1316], ["Ga", 0.1667, 0.6667, 0.1758], ["Ga", 0.3333, 1.0, 0.1758], ["Ga", 0.1667, 0.1667, 0.1758], ["Ga", 0.3333, 0.5, 0.1758], ["Ga", 0.5, 0.8333, 0.1758], ["Ga", 0.5, 0.3333, 0.1758], ["Ga", 0.6667, 0.6667, 0.1758], ["Ga", 0.8333, 1.0, 0.1758], ["Ga", 0.6667, 0.1667, 0.1758], ["Ga", 0.8333, 0.5, 0.1758], ["Ga", 0.0, 0.8333, 0.1758], ["Ga", 1.0, 0.3333, 0.1758], ["N", 0.0, 0.5, 0.1902], ["N", 0.1667, 0.8333, 0.1902], ["N", 0.0, 0.0, 0.1902], ["N", 0.1667, 0.3333, 0.1902], ["N", 0.3333, 0.6667, 0.1902], ["N", 0.3333, 0.1667, 0.1902], ["N", 0.5, 0.5, 0.1902], ["N", 0.6667, 0.8333, 0.1902], ["N", 0.5, 0.0, 0.1902], ["N", 0.6667, 0.3333, 0.1902], ["N", 0.8333, 0.6667, 0.1902], ["N", 0.8333, 0.1667, 0.1902], ["Ga", 0.0, 0.5, 0.2344], ["Ga", 0.1667, 0.8333, 0.2344], ["Ga", 0.0, 0.0, 0.2344], ["Ga", 0.1667, 0.3333, 0.2344], ["Ga", 0.3333, 0.6667, 0.2344], ["Ga", 0.3333, 0.1667, 0.2344], ["Ga", 0.5, 0.5, 0.2344], ["Ga", 0.6667, 0.8333, 0.2344], ["Ga", 0.5, 0.0, 0.2344], ["Ga", 0.6667, 0.3333, 0.2344], ["Ga", 0.8333, 0.6667, 0.2344], ["Ga", 0.8333, 0.1667, 0.2344], ["N", 0.1667, 0.6667, 0.2488], ["N", 0.3333, 1.0, 0.2488], ["N", 0.1667, 0.1667, 0.2488], ["N", 0.3333, 0.5, 0.2488], ["N", 0.5, 0.8333, 0.2488], ["N", 0.5, 0.3333, 0.2488], ["N", 0.6667, 0.6667, 0.2488], ["N", 0.8333, 1.0, 0.2488], ["N", 0.6667, 0.1667, 0.2488], ["N", 0.8333, 0.5, 0.2488], ["N", 0.0, 0.8333, 0.2488], ["N", 1.0, 0.3333, 0.2488], ["H", 0.3333, 1.0, 0.2718], ["H", 0.1667, 0.1667, 0.2718], ["H", 0.3333, 0.5, 0.2718], ["H", 0.5, 0.8333, 0.2718], ["H", 0.6667, 0.6667, 0.2718], ["H", 0.6667, 0.1667, 0.2718], ["H", 0.8333, 0.5, 0.2718], ["H", 0.0, 0.8333, 0.2718], ["H", 1.0, 0.3333, 0.2718], ["O", 0.0017, 0.8828, 0.9081], ["Hf", 0.1942, 0.0131, 0.7023], ["O", 0.9596, 0.3649, 0.9122], ["Sm", 0.364, 0.8665, 0.9322], ["O", 0.9427, 0.6269, 0.7239], ["O", 0.687, 0.7204, 0.9025], ["O", 0.7967, 0.249, 0.8275], ["Hf", 0.13, 0.6803, 0.6995], ["O", 0.4793, 0.0041, 0.6744], ["O", 0.6404, 0.7827, 0.9579], ["O", 0.8256, 0.3451, 0.7229], ["O", 0.178, 0.669, 0.9037], ["O", 0.3057, 0.6767, 0.6764], ["O", 0.0276, 0.0055, 0.6761], ["Hf", 0.3531, 0.3529, 0.7046], ["O", 0.8181, 0.0097, 0.8539], ["O", 0.9825, 0.6634, 0.8399], ["O", 0.2569, 0.8018, 0.8505], ["Hf", 0.7788, 0.5916, 0.8043], ["O", 0.3345, 0.6757, 0.7916], ["O", 0.2437, 0.2088, 0.9117], ["O", 0.8078, 0.007, 0.9162], ["O", 0.2673, 0.9531, 0.9021], ["Hf", 0.0835, 0.7802, 0.8787], ["O", 0.408, 0.5419, 0.728], ["O", 0.9322, 0.1096, 0.7975], ["Hf", 0.3206, 0.3429, 0.8722], ["O", 0.1246, 0.3369, 0.9561], ["O", 0.5689, 0.1149, 0.7515], ["Sm", 0.4932, 0.3082, 0.9313], ["O", 0.7962, 0.6319, 0.673], ["O", 0.2361, 0.8615, 0.7923], ["O", 0.8763, 0.795, 0.7864], ["O", 0.3376, 0.1541, 0.9611], ["O", 0.1114, 0.2552, 0.8671], ["O", 0.1932, 0.3096, 0.793], ["O", 0.0454, 0.452, 0.7886], ["Sm", 0.2502, 0.4872, 0.7644], ["Hf", 0.1377, 0.6612, 0.8154], ["O", 0.3121, 0.1759, 0.7338], ["O", 0.5096, 0.4694, 0.8983], ["Sm", 0.5263, 0.2915, 0.766], ["O", 0.6744, 0.3628, 0.8963], ["Hf", 0.1781, 0.0159, 0.9327], ["O", 0.3918, 0.526, 0.8482], ["O", 0.7516, 0.4172, 0.7774], ["O", 0.5704, 0.4034, 0.7215], ["Hf", 0.0766, 0.1481, 0.765], ["Sm", 0.0129, 0.3229, 0.702], ["O", 0.4002, 0.2309, 0.856], ["Sm", 0.7398, 0.118, 0.7845], ["Hf", 0.4766, 0.6939, 0.6968], ["O", 0.8339, 0.6875, 0.9581], ["Hf", 0.8331, 0.8413, 0.9339], ["O", 0.8905, 0.1243, 0.7384], ["O", 0.52, 0.0169, 0.9594], ["O", 0.5147, 0.8008, 0.8506], ["O", 0.1502, 0.529, 0.8451], ["Sm", 0.0255, 0.3069, 0.8281], ["O", 0.2983, 0.5079, 0.9048], ["O", 0.5877, 0.5322, 0.7894], ["Hf", 0.3271, 0.6583, 0.8692], ["O", 0.0033, 0.5093, 0.6744], ["Sm", 0.4242, 0.8821, 0.7643], ["O", 0.4764, 0.5157, 0.6742], ["Sm", 0.293, 0.024, 0.8305], ["O", 0.4842, 0.4795, 0.9579], ["O", 0.5247, 0.8494, 0.7248], ["O", 0.324, 0.1811, 0.6756], ["O", 0.6796, 0.3142, 0.6728], ["O", 0.8325, 0.1377, 0.6774], ["Hf", 0.7541, 0.4786, 0.7001], ["O", 0.6646, 0.8191, 0.6757], ["O", 0.5144, 0.1546, 0.8109], ["O", 0.0056, 0.0129, 0.9574], ["O", 0.1344, 0.0283, 0.7919], ["O", 0.6899, 0.3588, 0.9575], ["Sm", 0.0154, 0.1896, 0.9129], ["O", 0.4763, 0.7828, 0.906], ["Hf", 0.0708, 0.8522, 0.7669], ["Sm", 0.6395, 0.1253, 0.7034], ["O", 0.9917, 0.6523, 0.7828], ["O", 0.8864, 0.6149, 0.8979], ["O", 0.6052, 0.9052, 0.7893], ["O", 0.6963, 0.4497, 0.8402], ["O", 0.1667, 0.3016, 0.7318], ["Hf", 0.9357, 0.4836, 0.756], ["O", 0.7375, 0.7017, 0.8398], ["O", 0.1872, 0.865, 0.9593], ["O", 0.1584, 0.8449, 0.6734], ["O", 0.189, 0.3414, 0.6752], ["O", 0.0946, 0.9373, 0.8527], ["Hf", 0.7037, 0.5652, 0.8761], ["O", 0.3269, 0.6548, 0.9579], ["O", 0.2083, 0.86, 0.7305], ["O", 0.0322, 0.9682, 0.734], ["Hf", 0.5007, 0.6279, 0.9276], ["Sm", 0.8505, 0.9625, 0.704], ["Hf", 0.6331, 0.2429, 0.8479], ["O", 0.5999, 0.0855, 0.8761], ["Hf", 0.6591, 0.9461, 0.8801], ["O", 0.1252, 0.5368, 0.7307], ["Sm", 0.9241, 0.9319, 0.8274], ["Hf", 0.1512, 0.5124, 0.9335], ["O", 0.0006, 0.5264, 0.9591], ["Sm", 0.5399, 0.6941, 0.8124], ["Hf", 0.8427, 0.4494, 0.9253]]}, "structure_after_r2scan": {"lattice_angstrom": [[9.567, 5.524, 0.0], [-9.567, 5.524, 0.0], [0.0, 0.0, 44.325]], "sites_fractional": [["Ga", 0.9966, 0.5005, 0.6324], ["Ga", 0.165, 0.8372, 0.6312], ["Ga", 0.0056, 0.0018, 0.6337], ["Ga", 0.1734, 0.3356, 0.6331], ["Ga", 0.3269, 0.6675, 0.6326], ["Ga", 0.3343, 0.1693, 0.6329], ["Ga", 0.5003, 0.5035, 0.6325], ["Ga", 0.6662, 0.8306, 0.6316], ["Ga", 0.4938, 0.9986, 0.6337], ["Ga", 0.667, 0.3295, 0.6314], ["Ga", 0.8289, 0.6642, 0.6327], ["Ga", 0.8305, 0.1598, 0.634], ["N", 0.1634, 0.6682, 0.6182], ["N", 0.3309, 0.0026, 0.6177], ["N", 0.1676, 0.1679, 0.6181], ["N", 0.3329, 0.5046, 0.6179], ["N", 0.4975, 0.8322, 0.619], ["N", 0.501, 0.3353, 0.6189], ["N", 0.6654, 0.6658, 0.6172], ["N", 0.8359, 0.9977, 0.6191], ["N", 0.6663, 0.1615, 0.6183], ["N", 0.8321, 0.499, 0.6176], ["N", 0.9961, 0.8322, 0.6185], ["N", 0.9996, 0.3316, 0.6205], ["Ga", 0.1665, 0.6669, 0.5742], ["Ga", 0.3335, 0.0009, 0.5742], ["Ga", 0.1667, 0.1666, 0.5745], ["Ga", 0.3333, 0.5008, 0.5743], ["Ga", 0.4995, 0.8333, 0.5748], ["Ga", 0.5, 0.3337, 0.5747], ["Ga", 0.6666, 0.6663, 0.574], ["Ga", 0.8342, 0.9999, 0.5748], ["Ga", 0.6667, 0.1655, 0.5746], ["Ga", 0.8333, 0.5002, 0.5742], ["Ga", 0.999, 0.8332, 0.5745], ["Ga", 0.9999, 0.3328, 0.5754], ["N", 0.0, 0.5, 0.56], ["N", 0.1667, 0.8333, 0.56], ["N", 0.0, 0.0, 0.56], ["N", 0.1667, 0.3333, 0.56], ["N", 0.3333, 0.6667, 0.56], ["N", 0.3333, 0.1667, 0.56], ["N", 0.5, 0.5, 0.56], ["N", 0.6667, 0.8333, 0.56], ["N", 0.5, 0.0, 0.56], ["N", 0.6667, 0.3333, 0.56], ["N", 0.8333, 0.6667, 0.56], ["N", 0.8333, 0.1667, 0.56], ["Ga", 0.0, 0.5, 0.5158], ["Ga", 0.1667, 0.8333, 0.5158], ["Ga", 0.0, 0.0, 0.5158], ["Ga", 0.1667, 0.3333, 0.5158], ["Ga", 0.3333, 0.6667, 0.5158], ["Ga", 0.3333, 0.1667, 0.5158], ["Ga", 0.5, 0.5, 0.5158], ["Ga", 0.6667, 0.8333, 0.5158], ["Ga", 0.5, 0.0, 0.5158], ["Ga", 0.6667, 0.3333, 0.5158], ["Ga", 0.8333, 0.6667, 0.5158], ["Ga", 0.8333, 0.1667, 0.5158], ["N", 0.1667, 0.6667, 0.5014], ["N", 0.3333, 1.0, 0.5014], ["N", 0.1667, 0.1667, 0.5014], ["N", 0.3333, 0.5, 0.5014], ["N", 0.5, 0.8333, 0.5014], ["N", 0.5, 0.3333, 0.5014], ["N", 0.6667, 0.6667, 0.5014], ["N", 0.8333, 1.0, 0.5014], ["N", 0.6667, 0.1667, 0.5014], ["N", 0.8333, 0.5, 0.5014], ["N", 0.0, 0.8333, 0.5014], ["N", 1.0, 0.3333, 0.5014], ["Ga", 0.1667, 0.6667, 0.4572], ["Ga", 0.3333, 1.0, 0.4572], ["Ga", 0.1667, 0.1667, 0.4572], ["Ga", 0.3333, 0.5, 0.4572], ["Ga", 0.5, 0.8333, 0.4572], ["Ga", 0.5, 0.3333, 0.4572], ["Ga", 0.6667, 0.6667, 0.4572], ["Ga", 0.8333, 1.0, 0.4572], ["Ga", 0.6667, 0.1667, 0.4572], ["Ga", 0.8333, 0.5, 0.4572], ["Ga", 0.0, 0.8333, 0.4572], ["Ga", 1.0, 0.3333, 0.4572], ["N", 0.0, 0.5, 0.4428], ["N", 0.1667, 0.8333, 0.4428], ["N", 0.0, 0.0, 0.4428], ["N", 0.1667, 0.3333, 0.4428], ["N", 0.3333, 0.6667, 0.4428], ["N", 0.3333, 0.1667, 0.4428], ["N", 0.5, 0.5, 0.4428], ["N", 0.6667, 0.8333, 0.4428], ["N", 0.5, 0.0, 0.4428], ["N", 0.6667, 0.3333, 0.4428], ["N", 0.8333, 0.6667, 0.4428], ["N", 0.8333, 0.1667, 0.4428], ["Ga", 0.0, 0.5, 0.3986], ["Ga", 0.1667, 0.8333, 0.3986], ["Ga", 0.0, 0.0, 0.3986], ["Ga", 0.1667, 0.3333, 0.3986], ["Ga", 0.3333, 0.6667, 0.3986], ["Ga", 0.3333, 0.1667, 0.3986], ["Ga", 0.5, 0.5, 0.3986], ["Ga", 0.6667, 0.8333, 0.3986], ["Ga", 0.5, 0.0, 0.3986], ["Ga", 0.6667, 0.3333, 0.3986], ["Ga", 0.8333, 0.6667, 0.3986], ["Ga", 0.8333, 0.1667, 0.3986], ["N", 0.1667, 0.6667, 0.3842], ["N", 0.3333, 1.0, 0.3842], ["N", 0.1667, 0.1667, 0.3842], ["N", 0.3333, 0.5, 0.3842], ["N", 0.5, 0.8333, 0.3842], ["N", 0.5, 0.3333, 0.3842], ["N", 0.6667, 0.6667, 0.3842], ["N", 0.8333, 1.0, 0.3842], ["N", 0.6667, 0.1667, 0.3842], ["N", 0.8333, 0.5, 0.3842], ["N", 0.0, 0.8333, 0.3842], ["N", 1.0, 0.3333, 0.3842], ["H", 0.3333, 1.0, 0.3612], ["H", 0.1667, 0.1667, 0.3612], ["H", 0.3333, 0.5, 0.3612], ["H", 0.5, 0.8333, 0.3612], ["H", 0.6667, 0.6667, 0.3612], ["H", 0.6667, 0.1667, 0.3612], ["H", 0.8333, 0.5, 0.3612], ["H", 0.0, 0.8333, 0.3612], ["H", 1.0, 0.3333, 0.3612], ["Ga", 0.0016, 0.5055, 0.0005], ["Ga", 0.1691, 0.8369, 0.9998], ["Ga", 0.0046, 0.0025, 0.0001], ["Ga", 0.1659, 0.3318, 0.9972], ["Ga", 0.3343, 0.6643, 0.0001], ["Ga", 0.3347, 0.1636, 0.0026], ["Ga", 0.5004, 0.4961, 0.9999], ["Ga", 0.6584, 0.8231, 0.9994], ["Ga", 0.503, 0.0067, 0.9994], ["Ga", 0.675, 0.3388, 0.9996], ["Ga", 0.8342, 0.6689, 0.9993], ["Ga", 0.8338, 0.1662, 0.0068], ["N", 0.1698, 0.669, 0.0143], ["N", 0.3356, 0.9987, 0.0162], ["N", 0.1673, 0.1698, 0.0145], ["N", 0.3322, 0.4964, 0.0139], ["N", 0.4995, 0.8345, 0.0138], ["N", 0.505, 0.3322, 0.0145], ["N", 0.6651, 0.6628, 0.0152], ["N", 0.8306, 0.9956, 0.0131], ["N", 0.6704, 0.1713, 0.0152], ["N", 0.8369, 0.5046, 0.0149], ["N", 0.0018, 0.8358, 0.0147], ["N", 0.001, 0.3353, 0.0142], ["Ga", 0.1677, 0.6679, 0.0583], ["Ga", 0.3333, 0.9992, 0.0591], ["Ga", 0.1667, 0.1677, 0.0584], ["Ga", 0.3332, 0.4993, 0.058], ["Ga", 0.4996, 0.8335, 0.058], ["Ga", 0.5011, 0.3337, 0.0584], ["Ga", 0.6665, 0.6655, 0.0585], ["Ga", 0.8327, 0.9973, 0.0588], ["Ga", 0.6652, 0.1673, 0.0593], ["Ga", 0.8337, 0.5011, 0.0585], ["Ga", 0.0004, 0.8331, 0.0583], ["Ga", 0.0022, 0.3355, 0.0589], ["N", 0.0, 0.5, 0.073], ["N", 0.1667, 0.8333, 0.073], ["N", 0.0, 0.0, 0.073], ["N", 0.1667, 0.3333, 0.073], ["N", 0.3333, 0.6667, 0.073], ["N", 0.3333, 0.1667, 0.073], ["N", 0.5, 0.5, 0.073], ["N", 0.6667, 0.8333, 0.073], ["N", 0.5, 0.0, 0.073], ["N", 0.6667, 0.3333, 0.073], ["N", 0.8333, 0.6667, 0.073], ["N", 0.8333, 0.1667, 0.073], ["Ga", 0.0, 0.5, 0.1172], ["Ga", 0.1667, 0.8333, 0.1172], ["Ga", 0.0, 0.0, 0.1172], ["Ga", 0.1667, 0.3333, 0.1172], ["Ga", 0.3333, 0.6667, 0.1172], ["Ga", 0.3333, 0.1667, 0.1172], ["Ga", 0.5, 0.5, 0.1172], ["Ga", 0.6667, 0.8333, 0.1172], ["Ga", 0.5, 0.0, 0.1172], ["Ga", 0.6667, 0.3333, 0.1172], ["Ga", 0.8333, 0.6667, 0.1172], ["Ga", 0.8333, 0.1667, 0.1172], ["N", 0.1667, 0.6667, 0.1316], ["N", 0.3333, 1.0, 0.1316], ["N", 0.1667, 0.1667, 0.1316], ["N", 0.3333, 0.5, 0.1316], ["N", 0.5, 0.8333, 0.1316], ["N", 0.5, 0.3333, 0.1316], ["N", 0.6667, 0.6667, 0.1316], ["N", 0.8333, 1.0, 0.1316], ["N", 0.6667, 0.1667, 0.1316], ["N", 0.8333, 0.5, 0.1316], ["N", 0.0, 0.8333, 0.1316], ["N", 1.0, 0.3333, 0.1316], ["Ga", 0.1667, 0.6667, 0.1758], ["Ga", 0.3333, 1.0, 0.1758], ["Ga", 0.1667, 0.1667, 0.1758], ["Ga", 0.3333, 0.5, 0.1758], ["Ga", 0.5, 0.8333, 0.1758], ["Ga", 0.5, 0.3333, 0.1758], ["Ga", 0.6667, 0.6667, 0.1758], ["Ga", 0.8333, 1.0, 0.1758], ["Ga", 0.6667, 0.1667, 0.1758], ["Ga", 0.8333, 0.5, 0.1758], ["Ga", 0.0, 0.8333, 0.1758], ["Ga", 1.0, 0.3333, 0.1758], ["N", 0.0, 0.5, 0.1902], ["N", 0.1667, 0.8333, 0.1902], ["N", 0.0, 0.0, 0.1902], ["N", 0.1667, 0.3333, 0.1902], ["N", 0.3333, 0.6667, 0.1902], ["N", 0.3333, 0.1667, 0.1902], ["N", 0.5, 0.5, 0.1902], ["N", 0.6667, 0.8333, 0.1902], ["N", 0.5, 0.0, 0.1902], ["N", 0.6667, 0.3333, 0.1902], ["N", 0.8333, 0.6667, 0.1902], ["N", 0.8333, 0.1667, 0.1902], ["Ga", 0.0, 0.5, 0.2344], ["Ga", 0.1667, 0.8333, 0.2344], ["Ga", 0.0, 0.0, 0.2344], ["Ga", 0.1667, 0.3333, 0.2344], ["Ga", 0.3333, 0.6667, 0.2344], ["Ga", 0.3333, 0.1667, 0.2344], ["Ga", 0.5, 0.5, 0.2344], ["Ga", 0.6667, 0.8333, 0.2344], ["Ga", 0.5, 0.0, 0.2344], ["Ga", 0.6667, 0.3333, 0.2344], ["Ga", 0.8333, 0.6667, 0.2344], ["Ga", 0.8333, 0.1667, 0.2344], ["N", 0.1667, 0.6667, 0.2488], ["N", 0.3333, 1.0, 0.2488], ["N", 0.1667, 0.1667, 0.2488], ["N", 0.3333, 0.5, 0.2488], ["N", 0.5, 0.8333, 0.2488], ["N", 0.5, 0.3333, 0.2488], ["N", 0.6667, 0.6667, 0.2488], ["N", 0.8333, 1.0, 0.2488], ["N", 0.6667, 0.1667, 0.2488], ["N", 0.8333, 0.5, 0.2488], ["N", 0.0, 0.8333, 0.2488], ["N", 1.0, 0.3333, 0.2488], ["H", 0.3333, 1.0, 0.2718], ["H", 0.1667, 0.1667, 0.2718], ["H", 0.3333, 0.5, 0.2718], ["H", 0.5, 0.8333, 0.2718], ["H", 0.6667, 0.6667, 0.2718], ["H", 0.6667, 0.1667, 0.2718], ["H", 0.8333, 0.5, 0.2718], ["H", 0.0, 0.8333, 0.2718], ["H", 1.0, 0.3333, 0.2718], ["O", 1.0, 0.8903, 0.9071], ["Hf", 0.1973, 0.0143, 0.7021], ["O", 0.9665, 0.3614, 0.9111], ["Sm", 0.3706, 0.8662, 0.9323], ["O", 0.9478, 0.6314, 0.7244], ["O", 0.6932, 0.721, 0.9033], ["O", 0.8073, 0.2593, 0.8329], ["Hf", 0.1339, 0.6841, 0.6997], ["O", 0.4739, 0.0012, 0.6738], ["O", 0.6398, 0.7766, 0.959], ["O", 0.8307, 0.3506, 0.7235], ["O", 0.1819, 0.6625, 0.9038], ["O", 0.3085, 0.6765, 0.6762], ["O", 0.03, 0.0072, 0.6759], ["Hf", 0.3586, 0.3525, 0.7037], ["O", 0.8521, 0.0432, 0.8627], ["O", 0.9904, 0.655, 0.8412], ["O", 0.2687, 0.7943, 0.8521], ["Hf", 0.7952, 0.5935, 0.8059], ["O", 0.3429, 0.6821, 0.7939], ["O", 0.2508, 0.2051, 0.9112], ["O", 0.7934, 0.9976, 0.9206], ["O", 0.268, 0.9511, 0.9016], ["Hf", 0.0873, 0.7716, 0.8798], ["O", 0.4191, 0.544, 0.727], ["O", 0.9296, 0.1117, 0.7974], ["Hf", 0.338, 0.3459, 0.873], ["O", 0.1323, 0.3343, 0.9566], ["O", 0.5666, 0.1187, 0.752], ["Sm", 0.4984, 0.2932, 0.9313], ["O", 0.8034, 0.6386, 0.6732], ["O", 0.2416, 0.8656, 0.7942], ["O", 0.8806, 0.7953, 0.7878], ["O", 0.3278, 0.1488, 0.9621], ["O", 0.135, 0.2459, 0.8637], ["O", 0.1984, 0.306, 0.7925], ["O", 0.0544, 0.458, 0.7888], ["Sm", 0.2628, 0.4911, 0.7649], ["Hf", 0.1489, 0.6617, 0.8154], ["O", 0.3208, 0.177, 0.7322], ["O", 0.5229, 0.4698, 0.8998], ["Sm", 0.5275, 0.3018, 0.7676], ["O", 0.6902, 0.3617, 0.8964], ["Hf", 0.1769, 0.014, 0.9328], ["O", 0.4096, 0.529, 0.8487], ["O", 0.7645, 0.4159, 0.7796], ["O", 0.58, 0.4082, 0.7209], ["Hf", 0.0737, 0.1474, 0.7649], ["Sm", 0.0171, 0.3214, 0.7016], ["O", 0.4287, 0.2376, 0.8604], ["Sm", 0.7362, 0.1408, 0.7872], ["Hf", 0.4811, 0.6928, 0.6957], ["O", 0.838, 0.6865, 0.9588], ["Hf", 0.8344, 0.8395, 0.9353], ["O", 0.8993, 0.1304, 0.7373], ["O", 0.5225, 0.0372, 0.9595], ["O", 0.5348, 0.8079, 0.8516], ["O", 0.166, 0.5313, 0.8453], ["Sm", 0.0333, 0.308, 0.8292], ["O", 0.3065, 0.5018, 0.9043], ["O", 0.6037, 0.5337, 0.7897], ["Hf", 0.3414, 0.6571, 0.869], ["O", 0.0024, 0.516, 0.6744], ["Sm", 0.4263, 0.8849, 0.763], ["O", 0.4828, 0.5165, 0.6734], ["Sm", 0.3251, 0.016, 0.8375], ["O", 0.4894, 0.4743, 0.9585], ["O", 0.5445, 0.8541, 0.7234], ["O", 0.3269, 0.1805, 0.6747], ["O", 0.6869, 0.3195, 0.6722], ["O", 0.8322, 0.134, 0.6763], ["Hf", 0.7632, 0.4831, 0.6997], ["O", 0.6623, 0.815, 0.6733], ["O", 0.5385, 0.1623, 0.8128], ["O", 0.0069, 0.0081, 0.9581], ["O", 0.1315, 0.0309, 0.7917], ["O", 0.7033, 0.36, 0.958], ["Sm", 0.007, 0.1702, 0.9073], ["O", 0.4843, 0.778, 0.9062], ["Hf", 0.0772, 0.8579, 0.7682], ["Sm", 0.6407, 0.1253, 0.7035], ["O", 0.0006, 0.6565, 0.7835], ["O", 0.8946, 0.6172, 0.8995], ["O", 0.6115, 0.9161, 0.7899], ["O", 0.7014, 0.4552, 0.8413], ["O", 0.1762, 0.3011, 0.7314], ["Hf", 0.9447, 0.4901, 0.7561], ["O", 0.7552, 0.7101, 0.8417], ["O", 0.1845, 0.8603, 0.959], ["O", 0.1605, 0.846, 0.6732], ["O", 0.1989, 0.3439, 0.6742], ["O", 0.1076, 0.9282, 0.8525], ["Hf", 0.7144, 0.5719, 0.8773], ["O", 0.3316, 0.649, 0.9577], ["O", 0.213, 0.862, 0.7308], ["O", 0.0372, 0.9689, 0.7344], ["Hf", 0.5061, 0.6218, 0.9285], ["Sm", 0.8446, 0.9516, 0.7051], ["Hf", 0.6445, 0.2534, 0.8521], ["O", 0.5877, 0.0748, 0.8775], ["Hf", 0.6645, 0.9491, 0.8823], ["O", 0.1339, 0.5438, 0.7308], ["Sm", 0.9405, 0.9454, 0.8297], ["Hf", 0.1577, 0.5022, 0.933], ["O", 0.0102, 0.5223, 0.9589], ["Sm", 0.5607, 0.7052, 0.8111], ["Hf", 0.8543, 0.4494, 0.9258]]}, "definitions": "The barrier for holes is the channel's valence edge less the insulator's, and that for electrons is the insulator's conduction edge less the channel's. By our own rule, the glass's valence edge passes over one filled level for every 20 anions, which in oxides usually puts it 0.2 to 0.7 eV under the highest, and with nitrogen can put it further. Its conduction edge passes over up to as many empty levels that are spread over fewer than ten atoms.", "notes_on_the_results": {"known_limit": "Against 12 measured cases on GaN and SiC, ten of this method's conduction edges were within about 0.8 eV, as often high as low. MgO's was about 3 eV too low, and that of an oxide of Al and Ti 1.5 eV too high. So a change in the barrier for electrons between insulators was no better than predicting none. Where our DFT code holds a lanthanide's 4f shell in the core, it uses pslibrary's PAW files with an added f projector. That projector was set by agreement with VASP, so a repeat in VASP isn't wholly independent. "}, "run_times": ["r²SCAN and HSE06 on the channel's crystal in our DFT code (4 atoms): 11 s on 16 vCPUs (Intel Xeon).", "melt, quench and vibrations of the glass with PET-MAD, 6 runs (98 atoms): 1,818 to 1,900 s each on 4 vCPUs (AMD EPYC).", "r²SCAN relaxation of the glass in our DFT code, 6 runs (98 atoms): 141 to 737 s each on 16 vCPUs (AMD EPYC, Intel Xeon).", "levels of the glass in our DFT code, once with HSE06 and twice with dielectric-dependent PBE0, 6 runs (98 atoms): 332 to 904 s each on 16 vCPUs (AMD EPYC, Intel Xeon).", "melt and quench of the insulator on the channel with PET-MAD, 10 runs (275 atoms): 1,096 to 1,987 s each on 16 vCPUs (AMD EPYC).", "r²SCAN relaxation of the stack in our DFT code, 10 runs (365 atoms): 482 to 987 s each on 16 vCPUs (AMD EPYC, Intel Xeon)."]}